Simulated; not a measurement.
{"formula": "Li4SnVO6", "space_group": "C2", "property": "effective masses", "method": {"name": "r²SCAN+U without spin–orbit coupling or phonons, as the bare bands' conductivity masses, averaged over each edge's carriers at 300 K", "program": "The DFT code and BoltzTraP2 26.3.1"}, "notes": ["A carrier's mass is the harmonic mean over directions.", "The distance to the next band is the least at one k-point, among the states within 0.1 eV of the edge.", "A density-of-states mass is that of one band with both spins which would hold as many carriers.", "The moments are held in their order, which a real crystal may have lost at 300 K. Another order, even of nearly the same energy, can halve or double a heavy mass.", "These masses can depend strongly on the U, and with the same U two codes differed by a quarter in one of our tests. Real carriers in such a crystal may hop as small polarons, which are left out.", "Coordinates of k are in the reciprocal axes of the conventional cell.", "The remaining notes are on the crystal's structure and ground state.", "r²SCAN+U can choose the wrong magnetic order, or give one to a crystal that really has none.", "A U can give moments to a compound with one d electron that really has none, as it does the metal SrVO₃, and VO₂, whose ions really pair."], "caution": "Some of these results are doubtful; see the notes after them.", "values": {"electron_mass_mₑ": 6.1, "electron_masses_by_direction_mₑ": {"at 4° from a": 2.7, "at 4° from the normal to the ab plane": 9.9, "along b": 47}, "electron_density_of_states_mass_mₑ": 7.3, "effective_density_of_conduction_states_at_300_K_per_cm3": 4.9e+20, "conduction_bottom_at": "zone-boundary point k = (0.5, 0.5, −0.5)", "distance_to_the_next_conduction_band_of_its_spin_eV": 0.11, "distance_to_the_conduction_bottom_of_the_other_spin_eV": 0.69, "hole_mass_mₑ": 7.6, "hole_masses_by_direction_mₑ": {"at 3° from [101]": 3.8, "along b": 11, "at 4° from [10−1]": 24}, "hole_density_of_states_mass_mₑ": 7.8, "effective_density_of_valence_states_at_300_K_per_cm3": 5.4e+20, "valence_top_at": "near k = (0.23, 1, 0.28)", "distance_to_the_next_valence_band_of_its_spin_eV": 1.51, "distance_to_the_valence_top_of_the_other_spin_eV": 1.41}, "structure": {"cell": {"a": 5.107, "b": 9.029, "c": 5.092, "beta": 108.53}, "sites": [["Li", "2a", 0, 0, 0], ["Li", "2a", 0, 0.3178, 0], ["Li", "2a", 0, 0.6686, 0], ["Li", "2b", 0, 0.1535, 0.5], ["Sn", "2b", 0, 0.4944, 0.5], ["V", "2b", 0, 0.8221, 0.5], ["O", "4c", 0.2246, 0.6654, 0.735], ["O", "4c", 0.2307, 0.8322, 0.2761], ["O", "4c", 0.2451, 0.9792, 0.7352]], "relaxed_in": "r²SCAN+U (U = 1 eV on V)", "starting_structure": "a calculated one from the Open Quantum Materials Database"}, "ground_state": {"method": "r²SCAN+U", "program": "dft", "energy_above_hull_meV_per_atom": 59, "magnetic_order": "ferromagnetic", "kind_of_order_is_decided_in_this_method": false}, "notes_on_the_results": {"notes": ["The gap of these bands, 1.28 eV, is well under HSE06's, 2.92, but HSE06 can overstate the gaps of such compounds, so either may be the nearer.", "The remaining notes are on the crystal's structure and ground state.", "The magnetic order is undecided, since the lowest states are too close to rank with confidence.", "The gap depends on the order: in r²SCAN+U and on the same k-points, another state, with opposed spins and no net moment, has a gap that is 0.13 eV wider."], "on_the_method": {"known_error": "We have no test on magnets or on bands as narrow as its electrons' and holes', whose masses depend strongly on the functional and the U, and whose real carriers often hop as small polarons."}}, "run_times": {"this_property": ["r²SCAN+U single point with band energies, 5 runs (12 atoms, 384 k-points, spin-polarised): from 25 s (bands at 1 k-point) to 63 s (bands at 300 k-points) on 16 vCPUs (Intel Xeon), summing to 3.6 min.", "BoltzTraP2, band interpolation and Boltzmann transport (12 atoms, 3 bands, 410 irreducible k-points): 5 s on 4 vCPUs (Intel Xeon).", "Together these used 58 vCPU-minutes."]}}